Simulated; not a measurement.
{"property": "capture of carriers at a defect's level", "host": "bixbyite In₂O₃", "formula": "In2O3", "space_group": "Ia-3", "defect": "Br on a site of O", "symbol": "Br_O", "level": "(+2/+1)", "series": ["Capture at the levels of Br_O in bixbyite In₂O₃", "Capture at the (+2/+1) level of Br_O in bixbyite In₂O₃, alone and with a neighbouring defect", "Capture at the (+2/+1) level of defects on a site of O in bixbyite In₂O₃", "Capture at the (+2/+1) level of Br on an anion's site, in several hosts"], "method": "Every value is calculated by DFT, and not measured, in our plane-wave PAW DFT code. Each is under its method's name: the screened hybrid HSE06; DD-r²SCAN, which is r²SCAN with a share of 1/ε∞ = 0.232 of unscreened exact exchange; the middle-range hybrid HISS; or plain r²SCAN, whose gap is too narrow. The cell has 160 sites, on r²SCAN's lattice, with one mean-value k-point and smooth cutoffs centred on 510 eV (HSE06 and HISS) and 540 eV (DD-r²SCAN and r²SCAN). Each charge's start came from a search of many sites, shapes and spins in r²SCAN and HSE06. HSE06 relaxed those starts. To find two states that a downhill path joins, one charge's structure is then given the other charge and relaxed. Each method relaxed both states at those spins, and followed each along the line through the minima, with closed shells kept unpolarised. Lower electronic states were searched for at both minima's structures, and not at the other points. The points take a looser SCF tolerance than the default, which moved a test's energy by under 0.2 meV. Where the carrier leaves its orbital on the defect, the difference of the two curves is extended as a straight line. Levels have Kumagai and Oba's correction (Phys. Rev. B 89, 195205), and count from that method's own band edges. The ions beyond the cell are added, as a second vibration that a point charge displaces, to the relaxation energies, Huang–Rhys factors, light, barriers and cross-sections. Cross-sections follow Alkauskas, Yan and Van de Walle (Phys. Rev. B 90, 075202), on each method's anharmonic curves. All take HSE06's electron–phonon coupling with the bands within 26 meV of the edge, uncorrected for the cell's charge, and a point charge's Sommerfeld factor at HSE06's harmonic mean mass. That analysis is by our own code. There is no spin–orbit coupling, dispersion term, vibrational entropy or narrowing of the gap by vibrations.", "lab_check": {"result": "This kind missed most of the marks that were set before it was compared with measurements. Only its levels passed. The figures are HSE06's, mostly for Si, Ge and GaN, and no gate oxide or silicon nitride was checked.", "levels": "Passed in HSE06 and DD-r²SCAN, and missed in the other two. 55 of 57 were found, and missed by 0.13 eV on average (10% of the gap), and by up to 0.67. DD-r²SCAN's missed by 0.13, HISS's by 0.18 and r²SCAN's by 0.28. Differences within a host missed by 0.14 eV, which is 90% of their mean size, though those over 0.2 eV had the right sign in 93% of pairs. The only three in oxides (Ga₂O₃ and ZnO) were all about 0.4 eV too shallow (34 to 71% of their depth). HSE06's gaps of GaN and AlN are 8% too narrow, and the other hybrids' 5 to 16% too wide. Oxides' gaps may be further off.", "relaxation_energies": "Missed. 20 were too large by 0.17 eV on average (53% of the measured mean), as an offset and not a factor, and the other hybrids' were larger still. In GaN about 0.07 eV of that comes from how the measured ones are defined. Changes within a host were good to 28%, and those over 0.1 eV had the right sign in 96% of pairs. Ten phonon energies were 37% too low, largely as they leave out the ions beyond the cell.", "light": "Missed. All 16 energies were too low, by 0.45 eV on average (17%; DD-r²SCAN's missed by 12% and HISS's by 11%) and by up to 1.3 in ZnO, though changes over 0.2 eV within a host all had the right sign. Ten widths in GaN were within 11% on average, but their order was unreliable.", "cross_sections": "Missed badly. 30 of 44 got a value. The 16 that release under three times their relaxation energy were off by a median factor of 10, and by up to 10⁵. The other 14 were off by a median factor of about 6,000, and by up to 10¹⁰ or more, nearly all too low, as were all 7 at attractive centres.", "barriers": "Missed. The cross-sections' own had a value for only 11, which missed by 0.02 eV on average, or as much as their size. Of the 16 classical barriers on the curves, 8 were under 0.1 eV, and the rest were 0.12 to 2.3 eV. So a high barrier or a small cross-section here doesn't show that the real capture is slow."}, "known_error": "A random sample, of 69 levels of 25 defects, was repeated in HSE06 in a cell about twice as large, at one k-point. In gaps over 2 eV the levels moved by 0.3% of the gap on average, the relaxation energies by 1.5% of their mean and the barriers by 5% of theirs. In narrower gaps those were 1.3%, 7% and 27%, the last mostly in a few cases. Cross-sections typically moved under twofold, but at worst by over 10⁵ (in Ge). By the later, fuller set of those repeats, about one in nine distances between the minima, and one in seven Huang–Rhys factors, moved by 10% or more. Searching 26 crossings in all coordinates changed their barriers by about 20% of their mean, and lowered 5 by over 0.1 eV. In a small cell, VASP's HSE06 repeated 172 sums of the two relaxation energies to 0.3% of their mean in the wider gaps, and to 0.5% in the narrower. In one more it ended in another electronic state, and was 55% higher. A barrier that rests on an extended curve is rough. Searching 47 defects again, with three times the random moves, found a state that was over 0.1 eV lower at 5 of their 154 stable charges (3%), all in oxides.", "definitions": "Q is the mass-weighted distance along the straight line from the higher charge's minimum (x = 0) to the lower's (x = 1). A charge's relaxation energy is its energy at the other's structure above its own minimum. Its phonon energy is from the cell's curvature along Q about that minimum, and its Huang–Rhys factor counts the phonons in its relaxation. A barrier on the curves is the least classical energy at which the two states meet, with the carrier at its band's edge. Tunnelling or a crossing off the line can make a real activation energy far lower, and a repulsive centre's field adds to it. Marcus's is (released − λ)²/4λ, for the mean relaxation energy λ, where the two are within twofold. A capture is inverted if it releases more than the final charge's relaxation energy. Light's energies are vertical ones, between the level and that band's edge. They're given where they lie in the gap and both charges keep the carrier on the defect, and don't show that it glows. A width is at half height, for a Gaussian. It takes one vibration along the line for all those in the cell, and so is narrower than they would give wherever soft and stiff ones both take part. A cross-section is for direct capture by many phonons alone, into one final structure, and is the coefficient over √(3kT/m), with the density-of-states mass. It leaves out capture through excited or hydrogen-like states, other vibrations, Auger capture and light, so a real one can be far larger. The carrier is taken to be in its band, though many oxides trap holes by themselves. A host's atom between the sites, with an empty site beside it, has sometimes just swung aside by about 1 Å, with its bonds whole. A small v is a vacancy.", "notes_with_values_in_HSE06_unless_they_name_another_method": ["In this host HSE06 traps a hole with no defect, about 0.12 eV from its band's edge. So a defect binds one only by as much as its level is deeper than that.", "Some of these results are doubtful; see the notes after them."], "band_gap_eV": {"HSE06": 2.6, "DD-r²SCAN": 3.52, "HISS": 3.55, "r²SCAN": 1.67}, "level_above_valence_band_eV": {"HSE06": 0.37, "DD-r²SCAN": 0.85, "HISS": 0.79, "r²SCAN": -0.23}, "distance_between_the_minima_u½Å": {"HSE06": 4.63, "DD-r²SCAN": 4.9, "HISS": 5.09, "r²SCAN": 3.69}, "longest_move_of_an_atom_Å": {"HSE06": 0.3, "DD-r²SCAN": 0.29, "HISS": 0.31, "r²SCAN": 0.24}, "part_of_each_relaxation_energy_from_ions_beyond_the_cell_eV": 0.22, "states": [{"charge": 2, "net_spin_μB": 1, "structure_in_HSE06": "One Br lies 0.67 Å from a 4-fold site of O, with 3 O at 2.36 to 3.00 Å and 4 In at 2.48 to 2.98 Å.", "relaxation_is_a_rough_one_from_an_extended_curve_in": "HSE06, DD-r²SCAN and r²SCAN", "relaxation_energy_eV": {"HSE06": 0.93, "DD-r²SCAN": 1.09, "HISS": 1.17, "r²SCAN": 0.75}, "phonon_energy_meV": {"HSE06": 18, "DD-r²SCAN": 18, "HISS": 19, "r²SCAN": 16}, "Huang_Rhys_factor": {"HSE06": 42.0, "DD-r²SCAN": 51.0, "HISS": 54.0, "r²SCAN": 37.0}}, {"charge": 1, "net_spin_μB": 0, "structure_in_HSE06": "One Br lies 0.38 Å from a 4-fold site of O, with 4 In at 2.47 to 2.71 Å and 7 O at 2.73 to 3.14 Å.", "relaxation_energy_eV": {"HSE06": 1.29, "DD-r²SCAN": 1.36, "HISS": 1.45, "r²SCAN": 0.95}, "phonon_energy_meV": {"HSE06": 22, "DD-r²SCAN": 22, "HISS": 22, "r²SCAN": 22}, "Huang_Rhys_factor": {"HSE06": 52.0, "DD-r²SCAN": 55.0, "HISS": 59.0, "r²SCAN": 36.0}}], "electron_capture": {"reaction": "Br_O(+2) + e⁻ → Br_O(+1)", "centre": "attractive", "energy_released_eV": {"HSE06": 2.23, "DD-r²SCAN": 2.67, "HISS": 2.76, "r²SCAN": 1.9}, "Marcus's_barrier_eV": {"HSE06": 0.28, "DD-r²SCAN": 0.43, "HISS": 0.4, "r²SCAN": 0.32}, "emitted_light_eV": {"HSE06": 0.95, "DD-r²SCAN": 1.31, "HISS": 1.31, "r²SCAN": 0.95}, "its_width_at_0_K_eV": {"HSE06": 0.46, "DD-r²SCAN": 0.46, "HISS": 0.46, "r²SCAN": 0.44}, "doubts_on_the_cross_section": "An attractive centre often captures much faster through its hydrogen-like states.", "direct_multiphonon_cross_section_at_300_K_cm²": {"HSE06": 1.2e-16, "DD-r²SCAN": 2.1e-18, "HISS": 2.7e-18, "r²SCAN": 1.3e-16}, "its_range_among_the_hybrids_in_decades": 1.8, "in_HSE06": {"coupling_eV_per_u½Å": 0.026, "coupling_taken_at": "Br_O(+2)", "Sommerfeld_factor_at_300_K": 14.0, "coefficient_at_300_K_cm³_per_s": 3.1e-09, "cross_section_cm²": {"150 K": 2e-17, "450 K": 3.4e-16}, "its_activation_energy_near_300_K_eV": 0.07}}, "hole_capture": {"reaction": "Br_O(+1) + h⁺ → Br_O(+2)", "centre": "repulsive", "energy_released_eV": {"HSE06": 0.37, "DD-r²SCAN": 0.85, "HISS": 0.79, "r²SCAN": -0.23}, "barrier_rests_on_an_extended_curve_in": "DD-r²SCAN and r²SCAN", "barrier_on_the_curves_eV": {"DD-r²SCAN": 0.02, "HISS": 0.05}, "Marcus's_barrier_eV": {"HSE06": 0.12, "DD-r²SCAN": 0.03, "HISS": 0.05, "r²SCAN": 0.34}, "absorbed_light_that_frees_the_carrier_eV": {"HSE06": 1.66, "DD-r²SCAN": 2.21, "HISS": 2.24, "r²SCAN": 0.72}, "doubts_on_the_cross_section": "A point charge overstates the repulsion of so heavy or weakly screened a carrier.", "direct_multiphonon_cross_section_at_300_K_cm²": {"HSE06": 1.6e-22, "DD-r²SCAN": 6.5e-21, "HISS": 2.3e-21, "r²SCAN": "under 1e-24"}, "its_range_among_the_hybrids_in_decades": 1.6, "in_HSE06": {"coupling_eV_per_u½Å": 0.0051, "coupling_taken_at": "Br_O(+2)", "Sommerfeld_factor_at_300_K": 3.1e-06, "coefficient_at_300_K_cm³_per_s": 8.2e-16, "cross_section_cm²": {"150 K": "under 1e-24", "450 K": 2.5e-21}, "its_activation_energy_near_300_K_eV": 0.2}}, "agreement_between_methods": {"the_level_lies": {"in the gap's lower half": "HSE06, DD-r²SCAN and HISS", "outside the gap": "r²SCAN"}, "the_lower_barrier_on_the_curves_is": {"the hole's": "HSE06, DD-r²SCAN and HISS", "the electron's": "r²SCAN"}, "the_electron's_capture_is": {"inverted": "HSE06, DD-r²SCAN, HISS and r²SCAN"}, "the_hole's_capture_is": {"not inverted": "HSE06, DD-r²SCAN, HISS and r²SCAN"}, "range_of_λ_among_the_hybrids_as_percent_of_its_mean": 16}, "atoms_in_HSE06": {"orbital_that_takes_the_carrier": "By Löwdin's projections at x = 0.5 and one k-point, which can make like atoms differ, it has 51% on O1 (mostly p), 17% on Br1 (mostly p) and 8% on O3 (mostly p), and 5% on the half of the atoms that is furthest from the defect.", "bonds_and_near_distances_that_change_most_Å_from_+2_to_+1": ["Br1–O1 2.36 → 2.73", "In1–O1 2.552 → 2.243", "In4–Br1 2.980 → 2.708", "In5–O1 2.294 → 2.140", "In1–O2 2.121 → 2.240", "In2–Br1 2.650 → 2.563", "In3–Br1 2.655 → 2.587"], "columns": "atom | place at x = 0, in Å from the defect's middle | move to x = 1, in Å | moments at x = 0 and 1, in μB | Bader charges likewise", "nearest_atoms": ["Br1 | 0.00 0.00 0.00 | 0.24 -0.03 0.18 | 0.20 0.00 | -0.39 -0.52", "O1 | -1.71 -0.17 -1.61 | -0.08 -0.12 -0.02 | 0.60 0.00 | -0.96 -1.31", "In1 | -0.66 -2.29 -0.67 | -0.10 0.21 -0.08 | 0.00 0.00 | 1.88 1.90", "In2 | 2.17 1.40 -0.61 | 0.04 0.03 0.01 | 0.01 0.00 | 1.93 1.92", "In3 | -0.36 1.44 2.20 | 0.01 0.01 0.02 | 0.01 0.00 | 1.92 1.91", "In4 | 2.02 -1.41 1.67 | 0.00 0.01 0.01 | 0.01 0.00 | 1.93 1.93", "O2 | 0.64 -2.96 0.87 | -0.05 0.02 -0.05 | 0.00 0.00 | -1.30 -1.31", "In5 | -3.19 -1.41 -2.85 | 0.00 0.05 0.00 | 0.01 0.00 | 1.98 1.97", "O3 | -2.15 -0.23 -4.27 | -0.01 -0.01 -0.09 | 0.05 0.00 | -1.29 -1.31", "O4 | -4.42 0.20 -2.02 | -0.08 0.01 0.01 | 0.04 0.00 | -1.29 -1.31"]}, "curves_in_HSE06": {"columns": "x | Q in u½Å | the cell's energy in eV above its own minimum, of Br_O(+2) | of Br_O(+1). Brackets mark a point that the curve leaves out, as one charge's electrons are changing their state there or before it, and a dash one that wasn't obtained.", "points": ["-1.57 | -7.26 | 2.539 | –", "-1.18 | -5.45 | 1.414 | (4.181)", "-0.80 | -3.70 | 0.620 | (3.175)", "-0.42 | -1.93 | 0.160 | 2.068", "0.00 | 0.00 | 0.000 | 1.064", "0.25 | 1.16 | 0.051 | 0.613", "0.50 | 2.31 | 0.193 | 0.280", "0.75 | 3.47 | 0.405 | 0.072", "1.00 | 4.63 | (0.639) | 0.000", "1.35 | 6.25 | (0.857) | 0.158", "1.67 | 7.75 | – | 0.627", "1.98 | 9.18 | – | 1.431", "2.28 | 10.57 | – | 2.638"]}, "host_crystal": {"primitive_cell_Å": ["5.0785 5.0785 5.0785", "5.0785 -5.0785 -5.0785", "-5.0785 5.0785 -5.0785"], "supercell_matrix": [[-1, 1, 0], [-1, -1, -2], [-1, -2, -1]], "nearest_image_Å": 14.4, "means_over_directions_in_r²SCAN": {"optical_permittivity": 4.31, "static_permittivity": 10.5, "mean_longitudinal_optical_phonon_meV": 70}, "masses_of_one_band_and_valley_in_HSE06": {"electron": {"density_of_states": 0.22, "harmonic_mean": 0.22}, "hole": {"density_of_states": 5.0, "harmonic_mean": 4.4}}}, "notes_on_the_results": {"notes_with_values_in_HSE06_unless_they_name_another_method": ["In r²SCAN the level lies outside the gap, so one of the two charges would give up its carrier to a band.", "With no defect, this host traps two holes in HSE06 as an O–O bond, and this level is little deeper than that, if at all. "]}, "run_times": ["HSE06 relaxation and search for lower electronic states in our DFT code, 3 runs (160 atoms): 24 to 33 s each on one H100.", "HSE06 in our DFT code: both charges' relaxations, the points of both curves, and the searches for lower electronic states (160 atoms): 188 s on one H100.", "HSE06 relaxation of the perfect supercell, and band edges in the primitive cell, in our DFT code (160 atoms): 18 s on one H200.", "HSE06 electron–phonon couplings with the band edges in our DFT code (160 atoms): 237 s on one H100.", "DD-r²SCAN in our DFT code: both charges' relaxations, the points of both curves, and the searches for lower electronic states (160 atoms): 274 s on one H100.", "DD-r²SCAN relaxation of the perfect supercell, and band edges in the primitive cell, in our DFT code (160 atoms): 17 s on one H100.", "HISS in our DFT code: both charges' relaxations, the points of both curves, and the searches for lower electronic states (160 atoms): 252 s on one H100.", "HISS relaxation of the perfect supercell, and band edges in the primitive cell, in our DFT code (160 atoms): 38 s on one H200.", "r²SCAN in our DFT code: both charges' relaxations, the points of both curves, and the searches for lower electronic states (160 atoms): 1,056 s on 32 vCPUs (AMD EPYC 9755).", "r²SCAN relaxation of the perfect supercell, and band edges in the primitive cell, in our DFT code (160 atoms): 28 s on 32 vCPUs (AMD EPYC)."]}